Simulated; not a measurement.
{"formula": "HfNb4Sb4", "space_group": "I4/m", "property": "optical response and colour of a metal", "method": {"name": "r²SCAN", "program": "dft", "known_error": "In our tests on 21 metals, its reflectance near 633 nm missed the measured one by 4 percentage points in the median, but by 19 to 28 in copper, TiN and AuAl₂, and in an earlier test by 38 in VN."}, "notes": ["The spectrum is that of independent particles, without local fields or spin–orbit coupling. The free electrons' damping isn't calculated, but taken as 0.1 eV. The transitions between bands are smeared by 0.1 eV, and their lifetimes, which would smooth peaks and dips, are left out.", "A reflectance is a flat surface's at normal incidence, and the colour is that of its mirror reflection in daylight. They and ε are means over polarisations. The film is free-standing and has that mean ε, and the sunlight is AM1.5G. The sphere is far smaller than the wavelength, and a value for a range is a mean over photon energy.", "The lowest plasmon is taken as the first energy at which ε₁ rises through zero with an ε₂ under 2, or under 5 if that zero is sharp. The strongest peak of energy loss can lie far higher. Over 8 eV ε₁ often grazes zero, so the plasmon can be many eV wide, and another zero could have counted. Its energy hasn't been tested against measurement."], "values": {"unscreened_plasma_energy_of_free_electrons_eV": 2.71, "least_unscreened_plasma_energy_over_polarisations_eV": 2.15, "polarisation_of_plasmon_and_onset": "along c", "lowest_plasmon_eV": 18.47, "interband_onset_eV": null, "reflectance_percent": {"450 nm": 46, "550 nm": 47, "633 nm": 51, "650 nm": 51}, "permittivity_at_633_nm": {"ε1": 4.3, "ε2": 20}, "interband_ε2": {"0.5 eV": 50, "0.75 eV": 42, "1 eV": 32, "1.25 eV": 25, "1.5 eV": 21, "2 eV": 20, "3 eV": 15, "5 eV": 11}, "colour_CIELAB": {"L*": 75, "a*": 2, "b*": 2, "C*": 3}, "sunlight_absorbed_by_an_opaque_piece_percent": 47, "daylight_through_a_10_nm_film_percent": 26, "width_of_hyperbolic_range_eV": 0.0, "absorption_of_a_small_sphere_in_water_um2_per_um3": {"400 to 700 nm": 14, "700 to 1350 nm": 5.2}, "mean_interband_ε2_from_800_to_2500_nm": 33}, "structure": {"cell": {"a": 10.485, "c": 3.577}, "sites": [["Hf", "2a", 0, 0, 0], ["Nb", "8h", 0.3064, 0.3655, 0], ["Sb", "8h", 0.0505, 0.2899, 0]], "relaxed_in": "r²SCAN", "starting_structure": "a calculated one, made by putting other elements into a structure from the Materials Project or the Crystallography Open Database and relaxing it with the learned potential PET-OMat"}, "ground_state": {"method": "r²SCAN", "program": "dft", "energy_above_hull_meV_per_atom": 52, "magnetic_order": "none"}, "notes_on_the_results": {"notes": ["The free electrons' plasma energy is 2.71 eV (2.2 across c and 3.6 along c). The plasmon is given for light polarised along c, where the crystal conducts best. That polarisation's ε₁ first rises through zero at 0.59 eV, but with an ε₂ of 50 that is too damped to count as a plasmon. The lowest zero that is sharp, or has little loss, is the plasmon at 18.47 eV.", "For light polarised along c, the ε₂ of the transitions between bands is already over 1 at 0.3 eV, the lowest energy that is looked at, so no onset is given. A clear window, in which it stays under 1 just above the plasmon, is looked for only where the plasmon lies under 5 eV.", "The absorption of a small sphere of it in water has no strong, clear peak between 0.5 and 5 eV, but rises to 41 μm² per μm³ by 5 eV. The sphere's plasmon needs ε₁ near −3.5 and a small ε₂.", "From 1.25 eV to 1.60 eV, ε₁ is negative for one polarisation and positive for another, and that is the widest of several such stretches. But to count as hyperbolic it has to be larger in size than ε₂ in both, and no such range is 0.05 eV wide. Within that stretch it comes nearest at 1.44 eV, where ε is 7.6 + 20i across c and −1.2 + 26i along c."]}, "run_times": {"this_property": ["r²SCAN single point with independent-particle optics (9 atoms, 324 k-points, 162-point k-mesh for the optics, 151 bands, k·p interpolation between the k-points): 73 s on 4 vCPUs (AMD EPYC)."]}}